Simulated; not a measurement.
{"formula": "Zr2NiRuSb2", "space_group": "I-42d", "property": "Mössbauer parameters", "of": {"nucleus": "121Sb"}, "method": {"name": "r²SCAN", "program": "dft", "known_error": "In our tests its isomer shifts missed 16 measured ones by 0.5 mm/s on average, and its quadrupole couplings missed 83 measured ones of various elements, three of them Sb's, by 10% in the median."}, "notes": ["The parameters are for atoms at rest. Velocities are for the γ ray of 37.13 keV. The coupling is eQVzz, for the ground level's tabulated quadrupole moment Q of −543 mb (Stone, IAEA, INDC(NDS)-0833, 2021).", "The isomer shift is against InSb, from the density at the nucleus by a straight line that is fitted to the measured shifts of 16 sites. In our tests that line put InSb itself at +0.47 mm/s, and not at zero. How well it ranks similar crystals hasn't been tested.", "Spin–orbit coupling is left out, which can move the gradients at and beside Sb. In our tests it moved some heavy elements' by next to nothing, and Bi's in Bi₂Se₃ by over half.", "Where the asymmetry is near 1, the signs and Vzz's axis say little."], "caution": "The crystal's structure or ground state is in some doubt; see the notes after the results.", "values": {"sites": {"Sb": {"isomer_shift_mm_per_s": 2.59, "quadrupole_coupling_mm_per_s": 2.88, "Vzz_1e21_V_per_m2": -6.57, "asymmetry": 0.95, "Vzz_axis": "at 90° to its shortest bond (to Ni)"}}}, "structure": {"cell": {"a": 6.215, "c": 12.415}, "sites": [["Zr", "8d", 0.2473, 0.25, 0.125], ["Ni", "4a", 0, 0, 0], ["Ru", "4b", 0, 0, 0.5], ["Sb", "8d", 0.7535, 0.25, 0.125]], "relaxed_in": "r²SCAN", "starting_structure": "a calculated one from the Open Quantum Materials Database"}, "ground_state": {"method": "r²SCAN", "program": "dft", "energy_above_hull_meV_per_atom": 0, "magnetic_order": "none"}, "notes_on_the_results": {"notes": ["By Löwdin's projections, Sb's valence shell holds 1.50 s and 3.73 p electrons, of which the p orbital along the axis of Vzz holds 1.25 electrons, and the two across it 1.24 each on average. These counts move charge from anions to cations, so they compare only between sites with like neighbours, and to about 0.03 electron. In our tests an imbalance of under 0.2 electron followed the gradient poorly. In a few test crystals an s electron was worth about −19 mm/s of shift, and a p electron +1.", "The remaining notes are on the crystal's structure and ground state.", "Without spin–orbit coupling, a narrow gap in r²SCAN of a compound of Sb, Te, Hg or Tl can be too wide as well as too narrow."]}, "run_times": {"this_property": ["r²SCAN single point with electric field gradients (12 atoms, 144 k-points): 17 s on 4 vCPUs (AMD EPYC).", "r²SCAN single point (12 atoms, 144 k-points): 18 s on 4 vCPUs (AMD EPYC).", "Together these used 2.3 vCPU-minutes."]}}